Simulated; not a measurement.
{"formula": "C30H34", "space_group": "P-1", "property": "refractive index and optical absorption", "method": {"name": "r²SCAN+rVV10 by independent particles, moved to HSE06's gap, without excitons, local fields, phonons or spin–orbit coupling", "program": "dft", "known_error": "In our tests on three crystals of molecules or rare-gas atoms the refractive index was 6 to 9% too high, partly because their relaxed cells are denser than the measured ones."}, "notes": ["Local fields, which are strong in a molecule or a molecular ion, would lower the index most along its bonds, and can halve the birefringence.", "The onsets rest on HSE06's gap, which is too narrow in such crystals, and leave out excitons, which lower a real edge and so take back much of that error, or reverse it. In our two tests, that gap lay 0.3 and 0.4 eV above the measured edge of absorption."], "caution": "The crystal's structure or ground state is in some doubt; see the notes after the results.", "values": {"refractive_index_at_long_wavelengths": 1.89, "electronic_permittivity": 3.58, "refractive_index_at_589_nm": 2.26, "refractive_index_at_589_nm_by_polarisation": {"at 17° from a": 1.58, "at 35° from b": 2.08, "at 51° from c": 2.93}, "birefringence_at_long_wavelengths": 0.561, "birefringence_at_589_nm": 1.345, "abbe_number": null, "onset_of_direct_absorption_at_1_per_μm_eV": 2.25, "onset_above_band_gap_eV": 0.03, "onset_of_direct_absorption_at_10_per_μm_eV": 2.28, "direct_absorption_at_589_nm_per_μm": 0, "efficiency_of_an_ideal_solar_cell_0.5_μm_thick_by_direct_absorption_percent": 10.1}, "structure": {"cell": {"a": 7.402, "b": 9.107, "c": 9.128, "alpha": 108.46, "beta": 107.4, "gamma": 94.6}, "sites": [["C", "2i", 0.0005, 0.471, 0.1439], ["C", "2i", -0.0017, 0.4376, 0.2849], ["C", "2i", 0.0649, 0.7121, 0.7263], ["C", "2i", 0.0642, 0.6563, 0.012], ["C", "2i", 0.0645, 0.6262, 0.155], ["C", "2i", 0.1275, 0.8378, 0.8796], ["C", "2i", 0.127, 0.8105, 0.0185], ["C", "2i", 0.129, 0.7519, 0.3084], ["C", "2i", 0.1857, 0.8625, 0.438], ["C", "2i", 0.2555, 0.0017, 0.5866], ["C", "2i", 0.3214, 0.149, 0.5547], ["C", "2i", 0.3941, 0.2945, 0.7109], ["C", "2i", 0.4309, 0.2612, 0.1993], ["C", "2i", 0.4534, 0.443, 0.6804], ["C", "2i", 0.4816, 0.4094, 0.1651], ["H", "2i", 0.0484, 0.5344, 0.4022], ["H", "2i", 0.0673, 0.7349, 0.6172], ["H", "2i", 0.1411, 0.023, 0.6402], ["H", "2i", 0.1751, 0.9564, 0.8871], ["H", "2i", 0.1748, 0.9067, 0.1364], ["H", "2i", 0.2007, 0.1679, 0.4629], ["H", "2i", 0.281, 0.3114, 0.7662], ["H", "2i", 0.3036, 0.2633, 0.2367], ["H", "2i", 0.3312, 0.4594, 0.5872], ["H", "2i", 0.3751, 0.9819, 0.6794], ["H", "2i", 0.3574, 0.4235, 0.0722], ["H", "2i", 0.4027, 0.1545, 0.0916], ["H", "2i", 0.4349, 0.1284, 0.5009], ["H", "2i", 0.4032, 0.6028, 0.8879], ["H", "2i", 0.4313, 0.5722, 0.3725], ["H", "2i", 0.4498, 0.7477, 0.7006], ["H", "2i", 0.5168, 0.2752, 0.8011]], "relaxed_in": "r²SCAN+rVV10", "starting_structure": "a measured one from the Crystallography Open Database"}, "ground_state": {"method": "r²SCAN+rVV10", "program": "dft", "energy_above_hull_meV_per_atom": 145, "magnetic_order": "none"}, "notes_on_the_results": {"notes": ["Every transition is moved up by 0.52 eV, which makes the least direct gap 2.25 eV, as in HSE06. The band gap in HSE06 is 2.22 eV, and without phonons nothing is absorbed between the two.", "The transition across r²SCAN+rVV10's least direct gap, at Γ, is allowed: its Kane energy 2|p|²/m is 1.02 eV, as a mean over polarisations.", "Some polarisation reaches 1 per μm at 2.25 eV, and each has done so by 5.25 eV. But they don't all reach it at once until 5.41 eV.", "Up to 9 eV, the mean ε₂, smoothed by 0.1 eV, has 5 peaks, of which the lowest in energy and the most prominent are 3.9 at 2.4 eV, 7.8 at 4.0 eV, 3.0 at 6.1 eV and 3.5 at 7.4 eV.", "The mean index doesn't rise from 656 nm to 486, where it is 2.09 and 1.66, so it has no Abbe number.", "Sunlight (AM1.5G) offers 10.3 mA/cm² above the band gap of 2.22 eV, of which a film 500 nm thick on a mirror, with no reflection at its front, absorbs 5.8. With only the radiative loss of a perfect absorber with that gap, a film's efficiency would be 10.1%.", "The remaining notes are on the crystal's structure and ground state.", "Its volume ends 8% smaller than in the measured structure from which it began. The calculation leaves out thermal and zero-point expansion.", "In our tests on crystals of molecules, so narrow a gap in r²SCAN+rVV10 was typically 25 to 40% narrower than HSE06's, which may itself be too narrow."]}, "run_times": {"this_property": ["HSE06 single point with band energies (64 atoms, 3×3×3 k-mesh, bands at 10 k-points): 46 s on 32 vCPUs (Intel Xeon).", "r²SCAN+rVV10 single point with independent-particle optics (64 atoms, 36 k-points, 219 bands, k·p interpolation between the k-points): 53 s on 16 vCPUs (Intel Xeon).", "r²SCAN+rVV10 single point with independent-particle optics (64 atoms, 36 k-points, 1 k-point for the optics, 81 empty bands): 38 s on 16 vCPUs (Intel Xeon).", "Together these used 49 vCPU-minutes."]}}